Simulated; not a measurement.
{"film": "amorphous InGaZnO₄ (cooled at 3 K/ps)", "defect": "an oxygen vacancy", "series": "Oxygen vacancies in amorphous InGaZnO₄ (cooled at 3 K/ps), from site to site", "method": "Plane-wave PAW DFT in our DFT code, at the one k-point (¼, ¼, ¼) and at the film's own fixed lattice. r²SCAN found the structures, with the middle of a smooth cutoff at 330 eV in the searches and then at 540 eV. HSE06, DD-PBE0 and HISS are single points at those structures, at 510 eV. DD-PBE0 has 1/ε∞ = 0.275 of exact exchange, by the film's calculated ε∞, and HISS is a double range-separated hybrid. An even number of electrons was relaxed without spin, and then tested for a lower magnetic state in r²SCAN, but in the hybrids only at saddles with a narrow gap. \"HSE06, relaxed\" is no single point, but has each structure converged again in HSE06. At each charge DFT relaxed starting structures about the site, and for a full shell that stayed there a learned potential proposed more. The lowest form at the site was taken, which needn't be the lowest in the cell. Where hops were searched, it then settled, step by step, into any lower minimum that it reaches with its electrons kept, either over less than 0.2 eV or, if that minimum is no hop away, by a way no higher than its lowest hop. Values are for the settled form unless they say otherwise. A vacancy lies at that O site of the perfect film which is left over when all O are matched to those by the least movement, so it can move while trapped electrons stay on some of the same metals. An ionised one often settles at another site, and its main level then includes that move. Annealing, which wasn't done, would let an ionised one find lower sites and the glass close up further about it, and so raise its levels. A formation energy has the Fermi level at the conduction edge, counts O from ½O₂ and H from ½H₂ at rest, and has Kumagai and Oba's correction for a charge's images. A level (q/q′) is the Fermi level at which those charges tie. Levels are counted from the same method's conduction edge in the perfect cell, with its atoms at rest, so a negative one is in the gap and a positive one in the band. That edge is at Γ, from a 2×2×2 mesh. Electrons that spread over more than a quarter of the atoms are the band's, and give no value. Atoms' shares and charges, lengths and harmonic wavenumbers are r²SCAN's. A free energy adds the ideal gas and three modes for each atom that comes or goes, and no other change in the film's vibrations or edges. To see whether the glass itself had relaxed, each full shell's form was undone, with any missing O put back in the best of up to 25 holes. A form one hop away wasn't, and may include such a gain. It's the end of one of the lowest few hops, and others may end lower. In, Ga and Zn count as bonded to O within 2.65, 2.35 and 2.5 Å, and to H within 2.45, 2.2 and 2.25. A bond to O is broken or made if it passes that by 0.15 Å on both sides. Coordinates are in Å from the O, the vacant site, the H or the middle of two H.", "film's_making": "The film is modelled by 8 cubic, periodic and stoichiometric cells of 168 atoms, with no surface and no hydrogen of their own. A learned potential cooled each from a melt, at 3 K/ps from 1,900 to 700 K, at no pressure. r²SCAN relaxed the cells to zero pressure, though a cube keeps a shear stress of about 1 GPa, and aged them: it put a vacancy (neutral, and +2) or a proton at each O, or a hydride beside each metal atom, relaxed, undid that and relaxed again, and kept any form that was over 0.04 eV lower with no O–O or metal–metal bond. A wider search can still find lower ones. A sputtered or ALD film isn't made so, and its structure may differ.", "known_errors": "At 34 sites r²SCAN's search was repeated with twice the effort and another seed. Of their 60 forms, 49 kept their energy within 0.05 eV. Seven came out lower, by up to 0.4 eV (about 30% of r²SCAN's gap), and four higher, by up to 0.75. Forms in five compositions were relaxed again in cells eight times as large, in r²SCAN at the lower cutoff and with no new search. Some bare vacancies then gave their electrons to the band, and fell by 0.4 to 1.5 eV (30% of r²SCAN's gap or more), so the small cell can hold forms that a film wouldn't. They were all three neutral ones whose filled level lay within 0.3 eV of the conduction edge, three of 13 from there to 0.7, and seven of nine at +1 within 0.6, but none of 13 deeper forms. With electrons kept at the defect, 39 levels moved by 0.05 eV (root mean square; 4% of that gap), and 81 formation energies by 0.06, but 20 others, in which more than five atoms move over 0.5 Å, by 0.18 (15%). At the same structures, 16 r²SCAN levels differed in VASP by 0.04 eV, and 40 formation energies by 0.07 (root mean squares; 3 and 5% of the gap). From each method's conduction edge, 29 levels lay on average 0.57 eV higher in r²SCAN than in the RPA with G₀W₀'s edge, and 0.40 higher in HSE06 (19 and 14% of G₀W₀'s gap). DD-PBE0's and HISS's differed from the RPA's by 2 and 5% of it (root mean squares), though their gaps are 17% wider. Where the ionised vacancy barely stays at its site, how far it settles depends on the search. ", "lab_check": "We found no measured thermodynamic level or formation energy of this defect in an amorphous film, so those and their trends with composition are unchecked. In crystalline ZnO, each method makes the vacancy deep, with no stable +1 charge, as is observed. Its filled level's depth there was 32% (1.0 eV) less than its absorption peak's energy in HSE06, which misses our bar of 0.8 eV, and 9 to 11% less in DD-PBE0 and HISS. With no bar set, 53 neutral vacancies' filled levels in amorphous InGaZnO₄ were compared with the mean optical depths of states in two sorts of transistor, which were put down to vacancies only by comparison with DFT. On average HSE06's were 17 and 31% too shallow, DD-PBE0's 36 and 13% too deep, and HISS's within 15%. HSE06's gap of amorphous InGaZnO₄ is 21% under measured ones, and DD-PBE0's and HISS's are 8 to 9% over.", "cell": {"atoms": "In24 Ga24 Zn24 O96", "side_Å": 12.9, "film's_density_g/cm³": 5.88}, "site": "cell 6, site 91 (InGaZn), an O that was chosen at random, apart from its cell's others", "that_O_in_the_perfect_film": {"its_metals_(and_how_many_O_each_has)": "Ga at 1.88 Å (5 O), Zn at 1.90 Å (4 O), In at 2.05 Å (5 O)", "Bader_charge_e": -1.29, "electron's_potential_energy_over_the_mean_at_O_eV": 0.09, "atoms_within_3.5_Å_xyz": "O 0.00 0.00 0.00; Ga 0.83 -1.42 0.91; Zn 0.30 0.04 -1.88; In -1.02 0.91 1.53; O -0.22 -1.02 2.62; O -0.45 -2.82 0.45; O 2.13 0.71 -1.92; O 2.29 -0.68 1.86; O 1.04 2.91 -0.34; O 2.21 -2.21 -0.22; Ga 2.57 1.93 -0.65; O 1.08 -1.79 -2.55; O -2.79 1.87 -0.54; O 0.40 1.60 3.02"}, "cell's_gap_eV": {"r²SCAN": 1.44, "HSE06": 2.57, "DD-PBE0": 3.51, "HISS": 3.5, "HSE06, relaxed": 2.64}, "calculated_static_permittivity_in_the_correction": 12.8, "charges": [{"charge": "+2", "starting_structures": "28, of which 3 went to another place or bonding", "has_settled_at_another_O_site": {"its_metals_(and_how_many_O_each_has)": "Ga at 1.96 Å (5 O), Zn at 2.04 Å (4 O), In at 2.09 Å (5 O), In at 2.47 Å (6 O)", "Bader_charge_e": -1.31, "electron's_potential_energy_over_the_mean_at_O_eV": 0.54}, "from_the_chosen_site_Å": 2.89, "film's_change": {"furthest_move": "O by 2.56 Å", "move_over_0.5_Å": "5 O, 1 In and 1 Ga", "bonds_broken": "4 In–O, 2 Ga–O and 2 Zn–O", "bonds_made": "2 In–O, 1 Ga–O and 3 Zn–O"}, "atoms_within_3.5_Å_xyz": "O -0.57 -1.32 -1.49; Zn -1.86 -1.29 0.03; Ga 1.53 1.70 0.42; In 1.29 -0.64 -1.88; In -0.32 -0.22 2.36; O -2.21 0.12 1.31; O 0.18 2.53 -0.53; O 0.49 1.63 2.00; O 2.54 0.54 -0.58; O 1.69 -1.06 2.01; O -0.74 -2.21 1.74; O 2.36 -2.12 -1.01", "formation_energy_eV": {"r²SCAN": 2.71, "HSE06": 2.84, "DD-PBE0": 3.65, "HISS": 3.65, "HSE06, relaxed": 2.89}, "of_which_the_images'_correction_in_r²SCAN_eV": 0.39, "a_lower_form_one_hop_away": {"hop": "the vacancy moves", "barrier_in_r²SCAN_eV": 0.56, "formation_energy_eV": {"r²SCAN": 2.55, "HSE06": 2.72, "DD-PBE0": 3.54, "HISS": 3.64, "HSE06, relaxed": 2.78}}, "formation_energy_at_the_chosen_site,_before_it_settles_eV": {"r²SCAN": 3.63, "HSE06": 3.99, "DD-PBE0": 4.87, "HISS": 5.24, "HSE06, relaxed": 4.0}}, {"charge": "+1", "starting_structures": "9, of which 4 gave electrons to the conduction band", "trapped_electrons": {"of_the_highest_filled_level": "In with 4 O has 33% (and gains 0.43 e), Zn with 3 O has 9% (and gains 0.11 e)", "closest_of_those_metals": "In–Zn at 3.82 Å, against 3.76 in the perfect film"}, "film's_change": {"furthest_move": "O by 0.79 Å", "move_over_0.5_Å": "3 O and 1 Ga", "bonds_broken": "1 In–O and 1 Zn–O", "bonds_made": "1 In–O, 1 Ga–O and 1 Zn–O"}, "trapped_electrons'_Kohn–Sham_level_eV": {"r²SCAN": -0.49, "HSE06": -0.95, "DD-PBE0": -1.76, "HISS": -1.41, "HSE06, relaxed": -1.05}, "formation_energy_eV": {"r²SCAN": 3.91, "HSE06": 3.98, "DD-PBE0": 4.43, "HISS": 4.69, "HSE06, relaxed": 3.97}, "of_which_the_images'_correction_in_r²SCAN_eV": 0.12}, {"charge": "0", "starting_structures": "31", "trapped_electrons": {"of_the_highest_filled_level": "In with 4 O has 27% (and gains 0.74 e), Zn with 3 O has 20% (and gains 0.37 e)", "closest_of_those_metals": "In–Zn at 2.93 Å, against 3.76 in the perfect film"}, "film's_change": {"furthest_move": "O by 0.76 Å", "move_over_0.5_Å": "1 O and 1 Ga", "bonds_broken": "1 Zn–O", "bonds_made": "1 Ga–O and 1 Zn–O"}, "atoms_within_3.5_Å_xyz": "Zn 0.12 0.04 -1.52; In -0.88 0.77 1.13; O 1.97 0.59 -1.54; Ga 1.03 -1.97 1.30; O -0.46 -2.77 0.36; O -0.20 -1.12 2.63; O 2.25 -0.64 1.82; O 1.27 2.77 0.38; O 1.10 -1.79 -2.47; O 2.28 -2.37 -0.13; Ga 2.63 1.92 -0.53; O 0.28 1.54 2.99; O -0.60 0.31 -3.39", "trapped_electrons'_Kohn–Sham_level_eV": {"r²SCAN": -0.81, "HSE06": -1.39, "DD-PBE0": -2.23, "HISS": -1.88, "HSE06, relaxed": -1.47}, "formation_energy_eV": {"r²SCAN": 3.65, "HSE06": 3.44, "DD-PBE0": 3.5, "HISS": 3.88, "HSE06, relaxed": 3.42}}], "level_(+2/0)_from_the_conduction_edge_eV": {"r²SCAN": 0.47, "HSE06": 0.3, "DD-PBE0": -0.08, "HISS": 0.11, "HSE06, relaxed": 0.27}, "that_level_with_the_lower_forms_one_hop_away_eV": {"r²SCAN": 0.55, "HSE06": 0.36, "DD-PBE0": -0.02, "HISS": 0.12, "HSE06, relaxed": 0.32}, "stable_charge_at_the_conduction_edge,_before_any_hop": {"r²SCAN": "+2", "HSE06": "+2", "DD-PBE0": "0", "HISS": "+2", "HSE06, relaxed": "+2"}, "those_methods_agree_on_it": false, "levels_with_every_charge_at_the_chosen_site_eV": {"(+2/0)": {"r²SCAN": 0.01, "HSE06": -0.28, "DD-PBE0": -0.69, "HISS": -0.68, "HSE06, relaxed": -0.29}, "(+2/+1)": {"r²SCAN": 0.27, "HSE06": -0.01, "DD-PBE0": -0.44, "HISS": -0.55, "HSE06, relaxed": -0.03}, "(+1/0)": {"r²SCAN": -0.25, "HSE06": -0.54, "DD-PBE0": -0.93, "HISS": -0.81, "HSE06, relaxed": -0.55}}, "correlation_energy_U_there,_the_second_electron's_level_less_the_first's_eV": {"r²SCAN": -0.53, "HSE06": -0.52, "DD-PBE0": -0.49, "HISS": -0.26, "HSE06, relaxed": -0.52}, "notes": ["At charge +1, in r²SCAN, the highest filled level lies over the conduction edge or within 0.6 eV of it, so in a larger cell the band may take its electrons."], "note_on_the_runs": "A run of rough relaxations has up to four, with the time of all and the steps of the longest.", "run_times": ["rough r²SCAN relaxations of a search, in our DFT code, 41 runs (167 to 168 atoms): 52 to 692 s each on 8 vCPUs (AMD EPYC, Intel Xeon).", "relaxations with a learned potential, and not DFT, 2 runs (167 atoms): 3 to 7 s each on one shared H100.", "r²SCAN relaxation and single point, in our DFT code, 7 runs (167 to 168 atoms): 199 to 365 s each on 8 vCPUs (AMD EPYC).", "single points in HSE06, DD-PBE0, HISS, with the search for lower states, in our DFT code, 5 runs (167 to 168 atoms): 38 to 82 s each on one H200.", "HSE06 relaxation and single point, in our DFT code, 5 runs (167 to 168 atoms): 20 to 52 s each on one H200.", "rough r²SCAN relaxations of a search, in our DFT code, 6 runs (167 atoms): 168 to 522 s each on 4 vCPUs (AMD EPYC, Intel Xeon).", "the molecule O₂ in each method, in our DFT code (2 atoms): 256 s on 8 vCPUs (AMD EPYC).", "r²SCAN force constants by finite differences, in our DFT code (168 atoms): 240 s on 8 vCPUs (AMD EPYC).", "single points in r²SCAN, HSE06, DD-PBE0, HISS, with the search for lower states, in our DFT code (168 atoms): 142 s on one H200.", "single points in HSE06, with the search for lower states, in our DFT code (168 atoms): 34 s on one H200."]}